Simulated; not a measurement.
{"formula": "FePtO4", "space_group": "Cmmm", "property": "magnetic moments under pressure", "method": {"name": "r²SCAN+U (U = 2.5 eV on Fe), from cells of slightly less and more volume with the shape and atoms relaxed, at 0 K", "program": "dft", "known_error": "In our tests of r²SCAN on three strongly magnetic metals, the net moment's fall with pressure was within 12% of the measured one in two of them, but three times too small in YFe₂, and in 29 crystals whose d ln m/d ln V was 1 or more, another meta-GGA found no magnetic order in half, and typically differed by a factor of two in the rest."}, "notes": ["The values leave out spin–orbit coupling.", "The remaining notes are on the crystal's structure and ground state.", "r²SCAN+U can choose the wrong magnetic order, or give one to a crystal that really has none."], "caution": "The crystal's structure or ground state is in some doubt; see the notes after the results.", "structure": {"cell": {"a": 6.368, "b": 6.589, "c": 3.065}, "sites": [["Fe", "2a", 0, 0, 0], ["Pt", "2c", 0.5, 0, 0.5], ["O", "4h", 0.1928, 0, 0.5], ["O", "4i", 0, 0.3096, 0]], "relaxed_in": "r²SCAN+U (U = 2.5 eV on Fe)", "starting_structure": "a calculated one, made by putting other elements into a structure from the Materials Project or the Crystallography Open Database and relaxing it with the learned potential PET-OMat"}, "values": {"log_moment_slope_with_log_volume": 0.73, "hydrostatic_bulk_modulus_GPa": 192}, "ground_state": {"method": "r²SCAN+U", "program": "dft", "energy_above_hull_meV_per_atom": 21, "magnetic_order": "antiferromagnetic"}, "notes_on_the_results": {"notes": ["With 2% less and more volume (steps of 0.02 in ln V), and the shape and atoms relaxed, in the same magnetic order, the pressure changes by +4.08 and −3.61 GPa, which is a bulk modulus of 192 GPa. Each 1% of volume changes a by 0.32%, b by 0.52% and c by 0.15%.", "The integral of the spin density's size, which is 0.84 μB per atom, changes by −1.39% when squeezed and by +1.52% when stretched, so d ln m/d ln V is 0.73.", "The remaining notes are on the crystal's structure and ground state.", "The crystal comes out as a metal with its U, which suits insulators: a U favours moments, and an order of charges or orbitals that would open a gap can be missed."]}, "run_times": {"this_property": ["r²SCAN+U relaxation in a fixed cell, 6 runs (12 atoms, 640 k-points, spin-polarised): from 12 s (3 steps) to 23 s (2 steps) on 16 vCPUs (AMD EPYC), summing to 1.9 min."]}}